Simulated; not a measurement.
{"reaction": "Fe(vtms)(CO)4 → Fe(vtms)(CO)3 + CO", "what": "Loss of CO from tetracarbonyl(vinyltrimethylsilane)iron as a neutral molecule, in the gas", "ligands": {"vtms": "vinyltrimethylsilane", "CO": "carbonyl"}, "about": "Each species is calculated as one uncharged molecule in vacuum, in its lowest form found, whatever its form in a real solid, liquid or vapour. Molecules are chosen to fill series, and some have never been made.", "series": ["Loss of CO from Fe(CO)4Z (Z neutral) as a neutral molecule, in the gas"], "method": {"program": "The DFT code, in Gaussian basis sets, with all electrons and scalar relativity (X2C).", "structures": "Shapes, conformers and spins were searched with the learned potential OrbMol-v2. The lowest few of each spin were then relaxed in PBE0-D3(BJ), which also gave the harmonic vibrations. That used x2c-TZVPPall on C and H, and the energies' basis on other atoms.", "energies": "Single points on those structures, each with a search for lower electronic states, in x2c-TZVPPall (quadruple zeta from K on) with added diffuse functions, and with no counterpoise correction. Open shells are unrestricted, and so is a singlet where that lowers it. Each species has the spin that is lowest in ωB97M-V, which is the main method. ωB97M(2) is a double hybrid. Its second-order term can fail badly for a partly filled d shell, above all in the first row.", "CCSD(T)": "On restricted Hartree–Fock orbitals, in x2c-TZVPPall, plus MP2's change on going to x2c-QZVPPall with added diffuse functions. Hf to Hg instead have cc-pwCVTZ-PP and cc-pwCVQZ-PP, with core potentials. The valence is correlated, with any shells just under it, and the rest is frozen. It isn't extrapolated to a complete basis.", "thermal_terms": "An ideal gas at 1 bar, of rigid rotors with PBE0-D3(BJ)'s unscaled harmonic vibrations. The entropy of modes under about 100 cm⁻¹ is damped by Grimme's formula. Only one conformer counts, so entropies and free energies of floppy molecules are rough. All the methods share these terms, and the spin–orbit shift.", "charges_and_bond_orders": "Intrinsic charges and spin populations come from the DFT code's own form of intrinsic atomic orbitals, and bond orders are Wiberg–Mayer indices in similar orbitals.", "spin_orbit_coupling": "Only degenerate radicals' first-order lowering is counted, from their PBE0 orbitals, or for a free atom from the DFT code's built-in PBE atom."}, "check_against_measurements": "On 25 measured binding enthalpies of neutral ligands (mostly CO on transition metals, and amines and ethers on group 13), ωB97M-V is off by a mean of 13 kJ/mol (12%), and misses the marks that were set beforehand. Its changes between like molecules are 52% off, and 23 of the 27 clear ones have the right sign. The other methods' mean errors are PBE0-D3(BJ) 14% (a miss), r²SCAN-D4 17% (a miss), ωB97M(2) 27% (a miss), CCSD(T) 9.9% on 18. CCSD(T)'s leaves out 2 cases with a free Cu atom or opposed spins, withheld by a rule made after this check showed that such values can be far off.", "check_of_the_search": "Of 139 random reactions that were searched again, with 2.5 times the effort and other random starts, 0 of 263 species and 2 of 32 saddles came out over 4 kJ/mol lower. The largest fall in a barrier was 41 kJ/mol (13%). The reaction enthalpies moved by a mean of 0.1 kJ/mol (0.04%). That leaves out 1 whose repeat hadn't ended.", "doubts": ["Some of these results are doubtful; see the notes after them."], "products_less_reactants": {"enthalpy_at_298_K_kJ_per_mol": {"ωB97M-V": 113.0, "PBE0-D3(BJ)": 136.1, "r²SCAN-D4": 148.1, "ωB97M(2)": 156.7, "CCSD(T)": 124.5}, "agreement": "The 5 values agree on its sign. They span 44 kJ/mol, or 39% of ωB97M-V's.", "its_parts_kJ_per_mol": {"ωB97M-V electronic energy": 122.3, "spin–orbit shift": 0.0, "PBE0-D3(BJ) zero-point energy": -11.3, "heating to 298 K": 2.0}, "PBE0-D3(BJ)_entropy_at_298_K_J_per_mol_K": 149, "ωB97M-V_Gibbs_energy_at_1_bar_kJ_per_mol": {"298 K": 68, "500 K": 37, "700 K": 6}, "D3(BJ)_dispersion's_part_of_PBE0's_value_kJ_per_mol": 8.2}, "the_broken_bond_in_PBE0-D3(BJ)": {"ligand": "CO", "distances_Å": {"Fe–C": 1.794}, "bond_order": 0.75, "relaxed_force_constant_N_per_m": 272, "ligand's_intrinsic_charge_e": -0.06, "ligand's_Bader_charge_e": -0.12, "electronic_energy_to_part_the_unrelaxed_fragments_kJ_per_mol": 187, "their_relaxation_afterwards_kJ_per_mol": {"the rest": -41, "the ligand": -1}}, "ceilings_on_the_rate": {"method": "A rough ceiling, as no path was searched: the equilibrium constant, times the rate at which the two products would rejoin if every collision of hard spheres 5 Å across did so, and at most kT/h. A barrier to rejoining, a change of spin or the need to line up makes the real rate lower, perhaps by powers of ten. It's the forward rate alone, in the high-pressure limit, so a small molecule at a reactor's pressure can be far slower, and a surface far faster. The rates aren't checked against measurements, and an error of 10 kJ/mol changes one 8-fold at 300 °C. The methods share their entropies, whose error can be tenfold too, and isn't in the spread.", "200 °C": {"log10_of_the_rate_per_s": {"ωB97M-V": 5.3, "PBE0-D3(BJ)": 2.8, "r²SCAN-D4": 1.5, "ωB97M(2)": 0.5, "CCSD(T)": 4.1}, "spread_across_methods_in_powers_of_ten": 4.8, "in_ωB97M-V": {"set_by": "the products' parting", "ΔH_kJ_per_mol": 112, "log10_of_the_prefactor_of_exp(−ΔH/RT)_per_s": 17.7}}, "300 °C": {"log10_of_the_rate_per_s": {"ωB97M-V": 7.5, "PBE0-D3(BJ)": 5.4, "r²SCAN-D4": 4.3, "ωB97M(2)": 3.5, "CCSD(T)": 6.5}, "spread_across_methods_in_powers_of_ten": 4.0, "in_ωB97M-V": {"set_by": "the products' parting", "ΔH_kJ_per_mol": 111, "log10_of_the_prefactor_of_exp(−ΔH/RT)_per_s": 17.6}}, "400 °C": {"log10_of_the_rate_per_s": {"ωB97M-V": 9.0, "PBE0-D3(BJ)": 7.2, "r²SCAN-D4": 6.3, "ωB97M(2)": 5.6, "CCSD(T)": 8.1}, "spread_across_methods_in_powers_of_ten": 3.4, "in_ωB97M-V": {"set_by": "the products' parting", "ΔH_kJ_per_mol": 110, "log10_of_the_prefactor_of_exp(−ΔH/RT)_per_s": 17.6}}}, "species": [{"species": "Fe(vtms)(CO)4", "name": "tetracarbonyl(vinyltrimethylsilane)iron", "formula": "C9H12FeO4Si", "spin": "singlet", "spins_tried": ["singlet", "triplet"], "starts_relaxed": {"by the learned potential": 37, "by DFT, until clearly higher": 2}, "in_PBE0-D3(BJ)": {"bonds_to_the_centre": [{"ligand": "vtms", "count": 1, "binds": "by 2 of its 2 possible donor atoms", "distances_Å": {"Fe–C": [2.091, 2.121]}, "sum_of_those_bonds'_orders": 0.77, "ligand's_intrinsic_charge_e": -0.21}, {"ligand": "CO", "count": 2, "distances_Å": {"Fe–C": 1.768}, "bond_order": 0.8, "relaxed_force_constant_N_per_m": 316, "ligand's_intrinsic_charge_e": -0.11}, {"ligand": "CO", "count": 2, "distances_Å": {"Fe–C": 1.794}, "bond_order": 0.75, "relaxed_force_constant_N_per_m": 272, "ligand's_intrinsic_charge_e": -0.06}], "angles_degrees": {"C–Fe–C": [89, 90, 91, 113, 178], "C–Fe–vtms": [87, 92, 123, 124]}, "centre's_charge_e": {"intrinsic": 0.57, "Bader": 0.74}, "dipole_moment_D": 1.68, "highest_filled_level_eV": -6.78, "orbital_gap_eV": 5.67, "zero_point_energy_kJ_per_mol": 501.6, "entropy_at_298_K_J_per_mol_K": 590, "strongest_harmonic_infrared_bands_[cm⁻¹,km/mol]": [[687, 203], [867, 182], [2095, 1121], [2115, 1682], [2182, 303]], "atoms_Å": "Fe 0.000 0.000 0.000; C -1.699 0.565 1.080; C -0.872 -0.205 1.922; Si -1.315 -1.895 2.612; C -1.416 -1.679 4.472; C -2.992 -2.436 1.974; C -0.025 -3.200 2.238; H -2.598 0.131 0.657; H -1.751 1.643 1.186; H -0.254 0.364 2.616; H -1.696 -2.616 4.960; H -2.158 -0.924 4.742; H -0.454 -1.365 4.884; H -3.759 -1.703 2.233; H -3.269 -3.384 2.441; H -3.017 -2.586 0.894; H 0.970 -2.870 2.546; H -0.254 -4.119 2.782; H 0.019 -3.448 1.176; C -0.217 0.828 -1.547; O -0.349 1.364 -2.545; C 1.502 -0.939 0.093; O 2.474 -1.533 0.139; C 0.830 1.443 0.669; O 1.341 2.358 1.104; C -0.885 -1.411 -0.664; O -1.429 -2.289 -1.138"}}, {"species": "Fe(vtms)(CO)3", "name": "tricarbonyl(vinyltrimethylsilane)iron", "formula": "C8H12FeO3Si", "spin": "singlet", "spins_tried": ["singlet", "triplet"], "electronic_energies_of_other_low_spins_over_this_one_kJ_per_mol": {"triplet": {"ωB97M-V": 2.9, "PBE0-D3(BJ)": -5.5, "r²SCAN-D4": 12.8, "ωB97M(2)": 92.3}}, "starts_relaxed": {"by the learned potential": 66, "by DFT, until clearly higher": 3}, "in_PBE0-D3(BJ)": {"bonds_to_the_centre": [{"ligand": "vtms", "count": 1, "binds": "by 2 of its 2 possible donor atoms", "distances_Å": {"Fe–C": [2.052, 2.055]}, "sum_of_those_bonds'_orders": 0.85, "ligand's_intrinsic_charge_e": -0.29}, {"ligand": "CO", "count": 2, "distances_Å": {"Fe–C": 1.781}, "bond_order": 0.84, "relaxed_force_constant_N_per_m": 288, "ligand's_intrinsic_charge_e": -0.15}, {"ligand": "CO", "count": 1, "distances_Å": {"Fe–C": 1.735}, "bond_order": 1.0, "relaxed_force_constant_N_per_m": 337, "ligand's_intrinsic_charge_e": -0.04}], "angles_degrees": {"C–Fe–C": [90, 93, 110], "C–Fe–vtms": [90, 118, 132]}, "centre's_charge_e": {"intrinsic": 0.62, "Bader": 0.75}, "dipole_moment_D": 2.59, "highest_filled_level_eV": -6.34, "orbital_gap_eV": 4.52, "zero_point_energy_kJ_per_mol": 476.9, "entropy_at_298_K_J_per_mol_K": 542, "strongest_harmonic_infrared_bands_[cm⁻¹,km/mol]": [[655, 89], [872, 204], [2079, 1050], [2094, 776], [2148, 737]], "atoms_Å": "Fe 0.000 0.000 0.000; C 1.153 -0.374 1.656; C 0.801 0.997 1.608; Si -0.847 1.461 2.285; C -1.459 3.123 1.691; C -0.958 1.426 4.156; C -1.919 0.028 1.638; H 0.612 -1.061 2.301; H 2.177 -0.684 1.472; H 1.567 1.729 1.372; H -1.470 3.212 0.606; H -2.470 3.310 2.060; H -0.817 3.914 2.087; H -0.376 2.240 4.594; H -1.993 1.536 4.492; H -0.571 0.486 4.555; H -1.977 -0.765 2.386; H -2.928 0.383 1.424; H -1.662 -0.532 0.701; C -0.938 1.088 -1.053; O -1.515 1.765 -1.768; C 1.433 0.332 -0.919; O 2.395 0.559 -1.488; C -0.108 -1.677 -0.595; O -0.113 -2.743 -1.003"}}, {"species": "CO", "name": "carbon monoxide", "formula": "CO", "smiles": "[C-]#[O+]", "spin": "singlet"}], "notes_on_the_results": {"doubts": ["The methods disagree on the spin of Fe(vtms)(CO)3: the triplet is lower in PBE0-D3(BJ). Every value is for the singlet.", "CCSD(T) is unsure for Fe(vtms)(CO)3, whose T1 diagnostic is 0.041."]}, "run_times": ["search over shapes, conformers and spins, with the learned potential OrbMol-v2, 3 runs (2 to 27 atoms): 11 to 765 s each on 4 vCPUs (AMD EPYC, Intel Xeon).", "PBE0-D3(BJ) relaxations and vibrations, in the DFT code, 2 runs (25 to 27 atoms): 1,136 to 2,323 s each on 16 vCPUs (AMD EPYC).", "single points in four functionals, with PBE0's charges and bond orders, in the DFT code, 3 runs (25 to 27 atoms): 390 to 528 s each on 16 vCPUs (AMD EPYC).", "PBE0-D3(BJ) relaxations and vibrations, in the DFT code (2 atoms): 6 s on 4 vCPUs (AMD EPYC).", "single points in four functionals, with PBE0's charges and bond orders, in the DFT code (2 atoms): 9 s on 4 vCPUs (AMD EPYC).", "CCSD(T) in a triple-zeta basis, and MP2 in a quadruple-zeta one, in the DFT code, 2 runs (25 to 27 atoms): 71 to 106 s each on one H200.", "CCSD(T) in a triple-zeta basis, and MP2 in a quadruple-zeta one, in the DFT code (2 atoms): 3 s on 4 vCPUs (AMD EPYC).", "PBE0-D3(BJ) single points of the two unrelaxed fragments, in the DFT code (25 atoms): 134 s on 8 vCPUs (AMD EPYC)."]}